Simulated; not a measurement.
{"formula": "Ag2PbNpBr8", "space_group": "P-1", "property": "magnetic ground state among collinear orders", "method": {"name": "r²SCAN+U (U = 1 eV on Np)", "program": "dft", "known_error": "Our tests don't give its error for the magnetic order of a compound of Np or Pu, and it can choose the wrong order, or give one to a crystal that really has none."}, "notes": ["The moments are spins alone, and a site's is that within a sphere whose radius is about 0.4 of its atom's shortest bond.", "A label such as Br2 counts that element's sites, in the structure's order.", "The values with spin–orbit coupling rest on a further run, with no atom moved and the spins started along c. All the others leave it out. A small change in an actinide's spin doesn't show that the coupling matters little.", "The moments on neptunium are the spins alone, without the orbital moment, which opposes the spin and is usually as large or larger. The real moments on neptunium, and their order, may be quite different, or they may vanish."], "caution": "Some of these results are doubtful; see the notes after them.", "values": {"magnetic_order": "ferromagnetic", "kind_of_order_is_decided_in_this_method": false, "net_moment_μB_per_formula_unit": 3.0, "magnetisation_T": 0.086, "site_moments_μB": {"Np": 3.0, "Br2": -0.03, "Br3": -0.04}, "with_spin_orbit": {"sizes_of_spin_moments_μB": {"Np": 2.85}, "net_spin_moment_μB_per_formula_unit": 2.88}, "without_it_on_the_same_k_points": {"sizes_of_spin_moments_μB": {"Np": 3.0}, "net_spin_moment_μB_per_formula_unit": 3.0}, "list_of_orders": [{"order": "spins opposed in none of the Np–Np pairs at 6.96 Å, all at 7.08 Å and none at 8.83 Å", "energy_meV_per_magnetic_atom": -1.0}, {"order": "spins opposed in all of the Np–Np pairs at 6.96 Å, none at 7.08 Å and none at 8.83 Å", "energy_meV_per_magnetic_atom": -1.0}, {"order": "spins opposed in all of the Np–Np pairs at 6.96 Å, none at 7.08 Å and all at 8.83 Å", "energy_meV_per_magnetic_atom": -0.9}, {"order": "spins opposed in all of the Np–Np pairs at 6.96 Å, all at 7.08 Å and none at 8.83 Å", "energy_meV_per_magnetic_atom": -0.9}, {"order": "parallel spins", "energy_meV_per_magnetic_atom": 0}]}, "structure": {"cell": {"a": 6.961, "b": 7.084, "c": 8.834, "alpha": 72.17, "beta": 89.56, "gamma": 78.56}, "sites": [["Ag", "2i", 0.4839, 0.3231, 0.1862], ["Pb", "1a", 0, 0, 0], ["Np", "1b", 0, 0, 0.5], ["Br", "2i", 0.0896, 0.2615, 0.2062], ["Br", "2i", 0.1278, 0.2235, 0.6728], ["Br", "2i", 0.3694, 0.7632, 0.5216], ["Br", "2i", 0.405, 0.745, 0.0808]], "relaxed_in": "r²SCAN+U (U = 1 eV on Np)", "starting_structure": "a calculated one from the Alexandria database"}, "ground_state": {"method": "r²SCAN+U", "program": "dft", "energy_above_hull_meV_per_atom": 18}, "notes_on_the_results": {"notes": ["By their coarse meshes of k-points, the list's energies can be several meV off.", "The magnetic order is undecided, since the lowest states are too close to rank with confidence. One of them has opposed spins and no net moment, and the values are for another.", "No state is clearly lower than this one, of those found from eight collinear starts. The list's distances and energies, per Np, are from rougher runs with fewer k-points, on the structure relaxed from parallel spins. With the full k-points, and relaxed only where that promised a gain, the best other state lies 0.1 meV per Np lower. That is so slight that parallel spins are shown by convention. The gap depends on the order: in r²SCAN+U and on the same k-points, another state, with opposed spins and no net moment, has a gap that is 0.05 eV wider. The list leaves out further states, from −0.8 up.", "The electrons with a U may settle in several states, and this is the lowest that a search found in this cell."]}}